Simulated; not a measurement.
{"formula": "Na2CdGe2S6", "space_group": "Cc", "property": "the band gap in LAK, TASK, mTASK or HLE17, semilocal stand-ins for a hybrid", "method": {"name": "a meta-GGA made for gaps, starting from the crystal as relaxed in r²SCAN", "program": "VASP 6.6.1", "settings": {"functional": "HLE17"}, "run_in": "HLE17", "in_general": "Each meta-GGA is self-consistent on the ground state's structure and magnetic order, without spin–orbit coupling. Against measured gaps, our mean signed errors for s–p semiconductors and for insulators over 4.5 eV were: TASK +0.1 and −0.5 eV, mTASK +0.4 and +0.5, LAK −0.2 and −2.4, HLE17 −0.3 and −1.7, and r²SCAN −0.6 and −2.5. All were low for oxides with empty d shells, and TASK averaged −0.7 in oxides and fluorides. VASP gives the levels, and our own scripts find the band edges. Any check in GPAW calls Libxc through a wrapper of our own for LAK and HLE17, and makes some of its PAW files afresh.", "caveats": ["HLE17's authors scaled its exchange and correlation empirically, partly to match semiconductors' measured band gaps, and this crystal may have been among those used."]}, "structure": {"cell": {"a": 7.338, "b": 12.692, "c": 11.657, "beta": 98.74}, "sites": [["Na", "4a", 0, 0.0091, 0], ["Na", "4a", 0.109, 0.3001, 0.6366], ["Cd", "4a", 0.1693, 0.2503, 0.2895], ["Ge", "4a", 0.0419, 0.6385, 0.512], ["Ge", "4a", 0.3565, 0.0234, 0.7637], ["S", "4a", 0.0962, 0.0553, 0.2746], ["S", "4a", 0.1125, 0.4327, 0.8468], ["S", "4a", 0.304, 0.3417, 0.1265], ["S", "4a", 0.3497, 0.1864, 0.8159], ["S", "4a", 0.3707, 0.2804, 0.485], ["S", "4a", 0.3908, -0.0012, 0.575]], "relaxed_in": "r²SCAN", "starting_structure": "a measured one from the Crystallography Open Database"}, "values": {"band_gap_in_HLE17_in_eV": 2.82, "excess_of_the_least_direct_gap_over_the_band_gap_in_HLE17_in_eV": 0}, "notes_on_the_results": {"notes": ["Band gap in HLE17, by VASP, on the structure that r²SCAN gave: 2.82 eV, direct, at Γ.", "Band gap in r²SCAN itself, by our DFT code in the ground state: 2.80 eV, direct, at Γ."]}, "run_times": {"this_calculation": ["VASP, HLE17 ground state and band-edge search (22 atoms, 18 k-points): 22 min on 16 vCPUs (AMD EPYC)."]}}